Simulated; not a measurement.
{"formula": "RbTi2Br6", "space_group": "C2/m", "property": "band gap", "method": {"name": "HSE06, without phonons or spin–orbit coupling", "program": "dft", "known_error": "In our tests on 44 magnetic insulators of 3d metals, HSE06 missed the measured gap, mostly an edge of absorption, by 0.7 eV on average, and was usually too wide."}, "notes": ["HSE06 can hold up moments and open a false gap in a compound that is really a metal, as many with one d electron or a mixed valence are.", "Coordinates of k are in the reciprocal axes of the conventional cell.", "The remaining notes are on the crystal's structure and ground state.", "r²SCAN+U+rVV10 can choose the wrong magnetic order, or give one to a crystal that really has none.", "With a U, an order of the d orbitals can distort a crystal far more than it really does."], "caution": "Some of these results are doubtful; see the notes after them.", "structure": {"cell": {"a": 6.759, "b": 11.448, "c": 7.827, "beta": 90.95}, "sites": [["Rb", "2a", 0, 0, 0], ["Ti", "4h", 0, 0.3413, 0.5], ["Br", "4i", 0.3695, 0, 0.71], ["Br", "8j", 0.1695, 0.1751, 0.3133]], "relaxed_in": "r²SCAN+U+rVV10 (U = 1.4 eV on Ti)", "starting_structure": "a calculated one from the Alexandria database"}, "values": {"band_gap_eV": 0.82, "gap_type": "direct", "valence_top_at": "zone-boundary point k = (0, 0, 0.5)", "conduction_bottom_at": "zone-boundary point k = (0, 0, 0.5)", "least_direct_gap_eV": 0.82, "sizes_of_the_largest_moments_within_atomic_spheres_μB": {"Ti": 1.24}}, "ground_state": {"method": "r²SCAN+U+rVV10", "program": "dft", "energy_above_hull_meV_per_atom": 37, "band_gap_eV": 0.41, "magnetic_order": "ferromagnetic", "kind_of_order_is_decided_in_this_method": false}, "notes_on_the_results": {"notes": ["Those differ slightly, which adds to the error of any difference between the runs, and can by itself fail a check.", "Both edges belong to the majority spin.", "The valence bands are as high at the zone-boundary point k = (0.5, 0.5, 0), to within 0.01 eV.", "The remaining notes are on the crystal's structure and ground state.", "The crystal's relaxation began in space group P-31m with 9 atoms in the primitive cell, and didn't keep that symmetry.", "The magnetic order is undecided, since the lowest states are too close to rank with confidence."]}, "run_times": {"this_property": ["HSE06 single point with band energies, 2 runs (9 atoms, 24 k-points, bands at 3 k-points, spin-polarised): 20 to 55 s each on 16 vCPUs (Intel Xeon).", "PBEsol+U single point (9 atoms, 12 k-points, spin-polarised): 9 s on 4 vCPUs (Intel Xeon).", "PBEsol+U search for the lowest filling of the orbitals (9 atoms, 12 k-points, spin-polarised, light settings): 4.7 min on 4 vCPUs (Intel Xeon).", "PBEsol+U single point (9 atoms, 12 k-points, spin-polarised): 17 s on 4 vCPUs (Intel Xeon).", "Together these used 40 vCPU-minutes."]}}